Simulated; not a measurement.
{"formula": "Zr2Ni6Zn", "space_group": "C2/m", "property": "relaxed structure and formation energy", "method": {"name": "r²SCAN", "program": "dft", "known_error": "On alloys and other crystals with few anions or none in our tests, it missed measured formation enthalpies by 0.05 eV per atom and volumes by 1.5% on average. Its competing phases and elements may have used any of our builds. Put on one zero, their energies agreed within 0.13 meV per atom in nine of ten, but about one magnetic run in fifty ended in another state."}, "notes": ["A learned potential took the relaxation's first steps, and DFT finished it. No distortion of lower symmetry was looked for, except any that an order of spins or orbitals brings, so the crystal may be unstable against one.", "The hull is built from a list of measured and predicted phases of these elements, in the same method. Most of those were relaxed by a learned potential and then loosely by DFT, which in a few left the potential's cell as it was.", "In our tests the cohesive energies of 22 transition metals missed by 0.4 eV per atom on average, and a compound carries its elements' errors in proportion.", "The states at the Fermi level are averaged over about 0.1 eV.", "A label such as Ni1 counts that element's sites, in the structure's order.", "The formation energy is relative to ω-Zr (lower in r²SCAN than its usual form), ferromagnetic fcc Ni and hcp Zn.", "Our list of phases has no other structure of this formula, so none was compared."], "values": {"formation_energy_eV_per_atom": -0.395, "energy_above_hull_meV_per_atom": 30, "cohesive_energy_eV_per_atom": 4.93, "band_gap_eV": 0.0, "states_at_fermi_level_per_eV_per_atom": 0.61, "unenhanced_sommerfeld_coefficient_mJ_per_K2_per_mol_of_atoms": 1.44, "density_g_per_cm3": 8.53, "volume_Å3_per_atom": 12.98, "magnetic_order": "none", "dimensions_of_bonding": 3, "is_polar": false, "nearest_neighbours_Å": {"Ni–Zn": 2.35, "Ni–Ni": 2.37, "Zr–Ni": 2.72}, "neighbours": {"Zr": "12 Ni at 2.72 to 2.91 Å, 2 Zn at 2.88 and 2.95 Å and 2 Zr at 3.22 and 3.38 Å", "Ni1": "2 Zn at 2.35 Å, 6 Ni (2 at 2.37, 2 at 2.49 and 2 at 2.50 Å) and 4 Zr (2 at 2.88 and 2 at 2.91 Å) [icosahedron]", "Ni2": "7 Ni at 2.40 to 2.75 Å, 1 Zn at 2.50 Å and 4 Zr (2 at 2.72, 1 at 2.74 and 1 at 2.82 Å)", "Zn": "8 Ni (4 at 2.35 and 4 at 2.50 Å) and 4 Zr (2 at 2.88 and 2 at 2.95 Å) [icosahedron]"}, "lowest_mixture_of_other_formulas": [{"formula": "ZrNi3", "space_group": "P6_3/mmc", "share_of_atoms": 0.444, "formation_energy_eV_per_atom": -0.441, "structure_is_from": "the Materials Project"}, {"formula": "ZrNi4Zn", "space_group": "F-43m", "share_of_atoms": 0.333, "formation_energy_eV_per_atom": -0.399, "structure_is_from": "the Materials Project"}, {"formula": "ZrNi2Zn", "space_group": "P6_3/mmc", "share_of_atoms": 0.222, "formation_energy_eV_per_atom": -0.432, "structure_is_by_analogy": true}], "energy_above_that_mixture_meV_per_atom": 30}, "structure": {"cell": {"a": 4.739, "b": 8.129, "c": 6.296, "beta": 105.62}, "sites": [["Zr", "4i", 0.3913, 0, 0.7213], ["Ni", "4e", 0.25, 0.25, 0], ["Ni", "8j", 0.1206, 0.1692, 0.3451], ["Zn", "2a", 0, 0, 0]], "relaxed_in": "r²SCAN", "before_relaxation": {"source": "a calculated one, made by putting other elements into a structure from the Materials Project or the Crystallography Open Database and relaxing it with the learned potential PET-OMat", "space_group": "C2/m", "cell": {"a": 4.756, "b": 8.208, "c": 6.352, "beta": 105.96}, "sites": [["Zr", "4i", 0.39, 0, 0.719], ["Ni", "4e", 0.25, 0.25, 0], ["Ni", "8j", 0.1241, 0.168, 0.3452], ["Zn", "2a", 0, 0, 0]]}}, "notes_on_the_results": {"notes": ["No lower state came from starting with parallel or opposed spins."]}, "run_times": {"relaxation_and_ground_state": ["r²SCAN single point, 7 runs (9 atoms): from 17 s (288 k-points, light settings) to 84 s (288 k-points, spin-polarised, light settings) on 4 vCPUs, summing to 4.8 min.", "r²SCAN single point, 4 runs (9 atoms, 288 k-points, spin-polarised, light settings): 8 to 20 s each on 16 vCPUs, summing to 54 s.", "r²SCAN relaxation (9 atoms, 324 k-points, 7 steps): 63 s on 4 vCPUs (Intel Xeon Platinum 8375C).", "r²SCAN single point with band energies (9 atoms, 420 k-points, bands at 509 k-points): 46 s on 4 vCPUs (Intel Xeon 6975P-C).", "Together these used 41 vCPU-minutes."]}}